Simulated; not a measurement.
{"formula": "BaZn2(AsO4)2", "space_group": "P2_1/c", "property": "relaxed structure and formation energy", "method": {"name": "r²SCAN", "program": "dft", "known_error": "On oxides and halides in our tests, it missed measured formation enthalpies by 0.07 eV per atom and volumes by 1% on average. Its competing phases and elements may have used any of our builds. Put on one zero, their energies agreed within 0.13 meV per atom in nine of ten, but about one magnetic run in fifty ended in another state."}, "notes": ["A learned potential took the relaxation's first steps, and DFT finished it. No distortion of lower symmetry was looked for, except any that an order of spins or orbitals brings, so the crystal may be unstable against one.", "The hull is built from a list of measured and predicted phases of these elements, in the same method. Most of those were relaxed by a learned potential and then loosely by DFT, which in a few left the potential's cell as it was.", "A label such as Zn1 counts that element's sites, in the structure's order.", "The formation energy is relative to bcc Ba, hcp Zn, black As (not its usual form) and O₂ molecules.", "Our list of phases has no other structure of this formula, so none was compared.", "The gap in r²SCAN is typically 20 to 30% too narrow, by our tests."], "values": {"formation_energy_eV_per_atom": -1.888, "energy_above_hull_meV_per_atom": 0, "cohesive_energy_eV_per_atom": 4.46, "band_gap_eV": 3.88, "gap_is_direct": true, "least_direct_gap_eV": 3.88, "density_g_per_cm3": 4.36, "volume_Å3_per_atom": 16.01, "magnetic_order": "none", "dimensions_of_bonding": 3, "is_polar": false, "nearest_neighbours_Å": {"As–O": 1.68, "Zn–O": 1.92, "Ba–O": 2.72}, "neighbours": {"Ba": "7 O at 2.72 to 2.86 Å [1 more O at 3.45 Å]", "Zn1 and Zn2": "4 O at 1.92 to 1.98 Å [ZnO₄ tetrahedron, angles 97 to 122°]", "As1 and As2": "4 O at 1.68 to 1.70 Å [AsO₄ tetrahedron, angles 103 to 114°]", "O1, O2, O3, O4, O6, O7 and O8": "1 As at 1.68 to 1.70 Å, 1 Zn at 1.92 to 1.98 Å (As–O–Zn 119 to 128°) and 1 Ba at 2.72 to 2.86 Å", "O5": "1 As at 1.68 Å and 1 Zn at 1.92 Å (As–O–Zn 129°)"}, "shortest_distances_of_other_pairs_Å": {"Ba–Zn": 3.61}, "lowest_mixture_of_other_formulas": [{"formula": "BaZnAs2O7", "space_group": "P2_1/c", "share_of_atoms": 0.846, "formation_energy_eV_per_atom": -1.904, "structure_is_from": "the Materials Project"}, {"formula": "ZnO", "space_group": "P6_3mc", "share_of_atoms": 0.154, "formation_energy_eV_per_atom": -1.636, "structure_is_from": "the Materials Project"}], "energy_above_that_mixture_meV_per_atom": -26}, "measured": ["Measured at an unlisted temperature: a = 8.808 Å, b = 9.982 Å, c = 9.409 Å and β = 91.46° (Lucas et al., The Canadian Mineralogist 36, 1045, 1998; COD 9004481). The relaxed volume is 0.7% larger. In the measured cell, the relaxed fractional coordinates put every atom within 0.11 Å of its measured place. One As atom's 4 nearest O in the measured crystal lie at a mean of 1.64 Å, and in the relaxed one the same atoms lie at a mean of 1.69 Å. Either the calculation or the measurement may be at fault, since published coordinates are often much less sure than the cell.", "Measured: volume 15.90 Å³/atom (diffraction)."], "structure": {"cell": {"a": 8.831, "b": 10.027, "c": 9.405, "beta": 91.41}, "sites": [["Ba", "4e", 0.2491, 0.0855, 0.1097], ["Zn", "4e", 0.0804, 0.6857, 0.0568], ["Zn", "4e", 0.4291, 0.0758, 0.7194], ["As", "4e", 0.0598, 0.0861, 0.7431], ["As", "4e", 0.4476, 0.7007, 0.067], ["O", "4e", 0.0093, 0.0638, 0.3076], ["O", "4e", 0.06, 0.1958, 0.6081], ["O", "4e", 0.0547, 0.6308, 0.6226], ["O", "4e", 0.2364, 0.08, 0.8174], ["O", "4e", 0.282, 0.6424, 0.0018], ["O", "4e", 0.4195, 0.1942, 0.5594], ["O", "4e", 0.4383, 0.6381, 0.6206], ["O", "4e", 0.4903, 0.1032, 0.2959]], "relaxed_in": "r²SCAN", "before_relaxation": {"source": "a measured one from the Crystallography Open Database", "space_group": "P2_1/c", "cell": {"a": 8.808, "b": 9.982, "c": 9.409, "beta": 91.46}, "sites": [["Ba", "4e", 0.25, 0.0853, 0.1092], ["Zn", "4e", 0.0791, 0.6854, 0.0535], ["Zn", "4e", 0.4286, 0.075, 0.7207], ["As", "4e", 0.0593, 0.0881, 0.7451], ["As", "4e", 0.4472, 0.7022, 0.0653], ["O", "4e", 0.001, 0.0598, 0.31], ["O", "4e", 0.056, 0.195, 0.6138], ["O", "4e", 0.058, 0.636, 0.632], ["O", "4e", 0.2313, 0.076, 0.8144], ["O", "4e", 0.2856, 0.648, 0.001], ["O", "4e", 0.42, 0.19, 0.5519], ["O", "4e", 0.439, 0.6415, 0.622], ["O", "4e", 0.495, 0.1081, 0.301]]}}, "notes_on_the_results": {"notes": ["Through its 7 O, Ba shares edges with 1 Zn and 1 As, and corners with 5 Zn and 5 As. Through its 4 O, Zn1 shares corners with 3 Ba and 4 As. Through its 4 O, Zn2 shares an edge with 1 Ba, and corners with 2 Ba and 4 As. Through its 4 O, As1 shares an edge with 1 Ba, and corners with 2 Ba and 4 Zn. Through its 4 O, As2 shares corners with 3 Ba and 4 Zn.", "The relaxed crystal is itself among the listed phases, one from the Materials Project, and the Materials Project or the COD lists a sample in its space group.", "No moments survive from a start with parallel spins.", "The band gap is direct, at Γ."]}, "run_times": {"relaxation_and_ground_state": ["The learned potential PET-MAD, first guess at the structure, which DFT may not use (52 atoms): 21 s on 4 vCPUs (AMD EPYC).", "r²SCAN single point, 2 runs (52 atoms): 20 s (16 k-points, spin-polarised) and 25 s (54 k-points) on 16 vCPUs (AMD EPYC).", "r²SCAN relaxation (52 atoms, 16 k-points, 5 steps): 26 s on 16 vCPUs (AMD EPYC).", "r²SCAN single point with band energies, 2 runs (52 atoms, 16 k-points): 14 s (bands at 5 k-points) and 48 s (bands at 59 k-points) on 16 vCPUs (AMD EPYC).", "Together these used 37 vCPU-minutes."]}}